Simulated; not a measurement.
{"formula": "Ba2LaAsO6", "space_group": "Fm-3m", "property": "refractive index and optical absorption", "method": {"name": "r²SCAN by independent particles, moved to HSE06's gap, without excitons, local fields, phonons or spin–orbit coupling", "program": "dft", "known_error": "In our tests on 54 crystals with direct gaps over 1.2 eV, it missed the refractive index measured below the gap by 3% on average, while Abbe numbers were about a quarter too high, and absorption near the edge was often only half the measured."}, "notes": ["r²SCAN misplaces the f levels of La, so the transitions from or to them are unreliable.", "The remaining notes are on the crystal's structure and ground state.", "The gap in r²SCAN is typically 20 to 30% too narrow, by our tests."], "structure": {"cell": {"a": 8.411}, "sites": [["Ba", "8c", 0.25, 0.25, 0.25], ["La", "4a", 0, 0, 0], ["As", "4b", 0.5, 0.5, 0.5], ["O", "24e", 0.2793, 0, 0]], "relaxed_in": "r²SCAN", "starting_structure": "a calculated one from the Alexandria database"}, "values": {"refractive_index_at_long_wavelengths": 1.97, "electronic_permittivity": 3.9, "refractive_index_at_589_nm": 2.01, "abbe_number": 45, "onset_of_direct_absorption_at_1_per_μm_eV": 6.26, "onset_above_band_gap_eV": 0.61, "onset_of_direct_absorption_at_10_per_μm_eV": 6.53, "direct_absorption_at_589_nm_per_μm": 0, "efficiency_of_an_ideal_solar_cell_0.5_μm_thick_by_direct_absorption_percent": 0.0}, "ground_state": {"method": "r²SCAN", "program": "dft", "energy_above_hull_meV_per_atom": 78, "magnetic_order": "none"}, "notes_on_the_results": {"notes": ["Every transition is moved up by 1.12 eV, which makes the least direct gap 5.70 eV, as in HSE06. The band gap in HSE06 is 5.65 eV, and without phonons nothing is absorbed between the two.", "The transition across r²SCAN's least direct gap, at X, is forbidden or nearly so: its Kane energy 2|p|²/m is under 0.01 eV. The first transition at that point whose mean Kane energy is 1 eV or more lies 1.04 eV higher.", "Direct absorption that is under 1 per μm, but can still matter in a thick piece, begins at the least direct gap of 5.70 eV.", "Up to 13 eV, the mean ε₂, smoothed, has peaks of 7.6 at 8.0 eV, 5.1 at 10.2 eV and 4.5 at 10.9 eV.", "The onsets share the error of HSE06's gap. In our tests on crystals other than halides to which it gave 4 to 6 eV, HSE06 missed 14 measured band gaps by 0.4 eV on average, nearly always too narrow, and 28 edges of absorption by as much, either way."]}, "run_times": {"this_property": ["HSE06 single point (10 atoms, 4×4×4 k-mesh): 8 s on 16 vCPUs (AMD EPYC).", "r²SCAN single point with independent-particle optics, 2 runs (10 atoms, 5×5×5 k-mesh): 5 s (1 k-point for the optics, 43 empty bands) and 83 s (54 empty bands) on 4 vCPUs (AMD EPYC).", "Together these used 8.0 vCPU-minutes."]}}